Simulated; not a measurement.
{"material": "P4/mmm FePd(100) on Fm-3m NiSi₂(110)", "family": "joints between two conductors", "design": {"substrate": "NiSi2", "film": "FePd", "fit": 1}, "method": "One abrupt interface between two stoichiometric slabs in vacuum, at 0 K, with the film strained to the substrate. Indices are on the axes of each space group's standard setting. Each crystal was relaxed beforehand in r²SCAN+rVV10 in VASP. The learned potential PET-MAD ranked its faces and endings, and with D3 chose the arrangement, and but for magnetic metals and some other magnets set the film's thinning and inner displacements and each slab's far face, which DFT holds as they are. r²SCAN+rVV10 in our DFT code (PAW, 480 eV, dipole correction) relaxed up to 6 Å on each side of the interface, and the same atoms of each slab alone, for up to three pairs of endings. The values are those of the pair with the highest work of separation less the cost of its two cuts, which is the potential's less what the bare slabs gain in DFT.", "check_against_measurements": {"summary": "The works were compared with published values for 30 pairs. The 6 pairs of solid elements, whose values rest on estimated surface energies, were 0.27 J/m² off (root mean square), but the 24 of a metal on a carbide, nitride or boride, mostly measured as liquid drops and then raised by 28% (the median by which the solid metals' calculated surface energies exceed their liquids' measured surface tensions), were 1.3 J/m² too high on average, and their differences hardly beat predicting none (1.15 against 1.26 J/m²). The work functions of 41 faces, nearly all of elements, were 0.31 eV off, and 0.11 eV too low on average. Works between other compounds, and the distance, are unchecked. About a fifth of the library was added after this comparison: most of its magnets, ordered alloys and semimetals, every crystal of over 24 atoms, and those with Pr, Nd or a noble gas.", "properties": {"work of separation": {"bar": "missed, with an error in a change of 1.18 J/m², against a bar of 0.45 and 1.44 for predicting no change", "least_change_taken_as_resolved": "1.45 J/m²"}, "contact potential": {"bar": "missed, with an error in a change of 0.41 eV, against a bar of 0.30 and 0.82 for predicting no change", "least_change_taken_as_resolved": "0.45 eV"}}}, "warnings": ["r²SCAN often makes a magnetic metal's moments too large, as it may FePd's.", "Nothing tests how far the two crystals would react in time, or whether this interface could be grown. Other faces, endings or oxygen contents can give very different values."], "substrate": {"formula": "NiSi2", "space_group": "Fm-3m", "lattice_lengths_A": [5.375, 5.375, 5.375], "face": "(110)", "cells_in_the_ending": 1, "outer_planes_before_relaxing": "NiSi₂, NiSi₂ at 1.9 Å", "on_the_relaxed_bare_face": "each element's outermost atom lies at a depth of 0.0 Å for Si and 0.1 Å for Ni", "bare_work_function_eV": 4.7}, "film": {"formula": "FePd", "space_group": "P4/mmm", "lattice_lengths_A": [2.7, 2.7, 3.721], "face": "(100)", "cells_in_the_ending": 1, "outer_planes_before_relaxing": "Pd, Fe at 1.3 Å, Pd at 2.7 Å", "on_the_relaxed_bare_face": "each element's outermost atom lies at a depth of 0.0 Å for Pd and 1.3 Å for Fe", "note": "The lattice lengths are the unstrained crystal's, and the bare levels the strained film's.", "bare_work_function_eV": 4.19}, "fit": "2 cells of FePd(100) on 1 of NiSi₂(110), with [001] along [1-10], in 20.4 Å² and 41 atoms; the film is strained by +2.1% and −0.5% in the plane and −0.9% along its normal", "values": {"work_of_separation_J_per_m2": 3.38, "shortest_distance_across_A": 2.5, "contact_potential_eV": -0.5}, "standard_errors": {}, "definitions": {"work_of_separation_J_per_m2": "The energy to part the interface into two relaxed slabs, with the film still strained.", "shortest_distance_across_A": "The shortest distance between an atom of the substrate and one of the film.", "contact_potential_eV": "The film's work function less the substrate's, on the bare faces that join."}, "search": ["the learned potential PET-MAD, with D3's dispersion, relaxed 32 placings of 2 pairs of endings, and has a work of separation of 3.62 J/m² for this one", "NiSi₂ ends, before relaxing and in one cell of its face, in NiSi₂, NiSi₂ at 1.9 Å", "FePd ends, before relaxing and in one cell of its face, in Pd, Fe at 1.3 Å, Pd at 2.7 Å", "FePd's (100) is (110) on the fcc-like axes that are often used for it", "the potential has no spin, and was given Cr in place of Fe", "in the search, magnetic FePd kept its bulk's structure throughout"], "other_endings": ["in the same DFT with FePd ending in Fe, Pd at 1.3 Å, Fe at 2.7 Å, which ranks 0.24 J/m² behind: contact potential −0.69 eV and work of separation 2.84 J/m², with a bare work function of 4.01 eV for FePd and Fe–Ni nearest across (its joined cell's furthest atom, of Fe, moved 0.32 Å)"], "bonding": "shortest distance across 2.50 Å (Pd–Ni, the film's atom first); contacts within 1.17 times their covalent radii and 0.7 Å of both atoms' shortest: Pd–Ni 9.8 per nm² at 2.50 Å, Pd–Si 19.6 per nm² at 2.53 Å", "magnetism": ["bulk FePd is ferromagnetic, with 3.2 µB on Fe and 3.5 µB for each formula unit, which came lowest from 6 collinear starts in VASP's r²SCAN before it was relaxed, by 87 meV for each magnetic atom; longer and non-collinear orders weren't tried, and the real crystal's may differ", "in our DFT code's spheres, which differ from VASP's, its magnetic atoms nearest the interface have 3.3 µB on Fe, against 3.3 µB on Fe at the bare face; inside the slab they have 3.3 µB on Fe", "with spins started as in the bulk, the joined cell has 34.9 µB, and its parts 35.5"], "moments_of_the_structures_atoms_bohr_magnetons": [0.0, -0.0, -0.0, -0.0, -0.0, -0.0, -0.0, -0.0, -0.0, 0.0, -0.0, -0.0, 0.0, 0.0, 0.0, 0.01, -0.0, -0.0, 0.01, -0.02, -0.02, 3.36, 0.35, 3.26, 0.37, 3.26, 0.36, 3.24, 0.35, 3.31, 0.17, 3.37, 0.35, 3.25, 0.37, 3.27, 0.36, 3.23, 0.35, 3.31, 0.17], "structure": {"cell_A": [[3.8, 0.0, 0.0], [0.0, 5.375, 0.0], [0.0, 0.0, 38.4]], "symbols": "Ni Si Si Ni Si Si Ni Si Si Ni Si Si Ni Si Si Ni Si Si Ni Si Si Fe Pd Fe Pd Fe Pd Fe Pd Fe Pd Fe Pd Fe Pd Fe Pd Fe Pd Fe Pd", "substrate_atoms": 21, "positions_from_the_learned_potential_A": [[0.0, 0.0, 6.68], [1.9, 1.43, 6.57], [1.9, 3.95, 6.57], [1.9, 2.69, 8.62], [0.0, 4.03, 8.47], [0.0, 1.35, 8.47], [3.8, 0.0, 10.41], [1.9, 1.33, 10.42], [1.9, 4.05, 10.42], [1.9, 2.69, 12.3], [0.0, 4.03, 12.3], [0.0, 1.34, 12.3], [3.8, 5.37, 14.15], [1.9, 1.34, 14.21], [1.9, 4.03, 14.21], [1.9, 2.68, 16.1], [3.8, 4.0, 16.04], [3.8, 1.37, 16.04], [3.8, 5.37, 17.72], [1.9, 1.37, 18.14], [1.9, 4.0, 18.14], [1.9, 5.37, 31.83], [3.8, 1.34, 30.49], [1.9, 5.37, 29.16], [3.8, 1.34, 27.82], [1.9, 5.37, 26.48], [3.8, 1.34, 25.14], [1.9, 5.37, 23.81], [3.8, 1.34, 22.47], [1.9, 5.37, 21.13], [3.8, 1.34, 19.79], [1.9, 2.69, 31.83], [3.8, 4.03, 30.49], [1.9, 2.69, 29.16], [3.8, 4.03, 27.82], [1.9, 2.69, 26.48], [3.8, 4.03, 25.14], [1.9, 2.69, 23.81], [3.8, 4.03, 22.47], [1.9, 2.69, 21.13], [3.8, 4.03, 19.79]], "relaxed_positions_A": [[0.0, 0.0, 6.68], [1.9, 1.43, 6.57], [1.9, 3.95, 6.57], [1.9, 2.69, 8.62], [0.0, 4.03, 8.47], [0.0, 1.35, 8.47], [3.8, 0.0, 10.41], [1.9, 1.33, 10.42], [1.9, 4.05, 10.42], [1.9, 2.69, 12.3], [0.0, 4.03, 12.3], [0.0, 1.34, 12.3], [3.8, 5.37, 14.13], [1.9, 1.34, 14.22], [1.9, 4.03, 14.22], [1.9, 2.69, 16.09], [3.8, 4.01, 16.05], [3.8, 1.36, 16.05], [3.8, 5.37, 17.73], [1.9, 1.35, 18.15], [1.9, 4.02, 18.15], [1.9, 5.37, 31.85], [3.8, 1.34, 30.52], [1.9, 5.37, 29.18], [3.8, 1.34, 27.84], [1.9, 5.37, 26.5], [3.8, 1.34, 25.16], [1.9, 5.37, 23.83], [3.8, 1.34, 22.5], [1.9, 5.37, 21.16], [3.8, 1.37, 19.82], [1.9, 2.68, 31.85], [3.8, 4.03, 30.52], [1.9, 2.68, 29.18], [3.8, 4.03, 27.84], [1.9, 2.68, 26.5], [3.8, 4.03, 25.16], [1.9, 2.68, 23.83], [3.8, 4.03, 22.5], [1.9, 2.68, 21.19], [3.8, 4.0, 19.82]], "largest_force_eV_per_A": 0.024}, "run_times": ["structure search with the learned potential PET-MAD and D3 (41 atoms): 121 s on 16 vCPUs (AMD EPYC).", "r²SCAN+rVV10 relaxation of a slab in our DFT code, 6 runs (20 to 41 atoms): 62 to 2,438 s each on 16 vCPUs (Intel Xeon).", "r²SCAN+rVV10 single point of a slab in our DFT code, 5 runs (20 to 41 atoms): 28 to 200 s each on 16 vCPUs (Intel Xeon)."]}